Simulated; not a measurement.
{"formula": "Ni2PdGa", "space_group": "P4/mmm", "property": "optical response and colour of a metal", "method": {"name": "r²SCAN", "program": "dft", "known_error": "In our tests on 21 metals, its reflectance near 633 nm missed the measured one by 4 percentage points in the median, but by 19 to 28 in copper, TiN and AuAl₂, and in an earlier test by 38 in VN."}, "notes": ["The spectrum is that of independent particles, without local fields or spin–orbit coupling. The free electrons' damping isn't calculated, but taken as 0.1 eV. The transitions between bands are smeared by 0.1 eV, and their lifetimes, which would smooth peaks and dips, are left out.", "A reflectance is a flat surface's at normal incidence, and the colour is that of its mirror reflection in daylight. They and ε are means over polarisations. The film is free-standing and has that mean ε, and the sunlight is AM1.5G. The sphere is far smaller than the wavelength, and a value for a range is a mean over photon energy.", "These are the figures of the magnetic order that is given, and can change much with that order. The plasma energy and colour can be far off if the moments are false.", "The lowest plasmon is taken as the first energy at which ε₁ rises through zero with an ε₂ under 2, or under 5 if that zero is sharp. The strongest peak of energy loss can lie far higher. Over 8 eV ε₁ often grazes zero, so the plasmon can be many eV wide, and another zero could have counted. Its energy hasn't been tested against measurement.", "The remaining notes are on the crystal's structure and ground state.", "r²SCAN can give a metal moments that are too large, or that the real one lacks, and can choose the wrong order."], "structure": {"cell": {"a": 3.649, "c": 3.71}, "sites": [["Ni", "2e", 0, 0.5, 0.5], ["Pd", "1a", 0, 0, 0], ["Ga", "1c", 0.5, 0.5, 0]], "relaxed_in": "r²SCAN", "starting_structure": "a calculated one from the Alexandria database"}, "values": {"unscreened_plasma_energy_of_free_electrons_eV": 4.34, "least_unscreened_plasma_energy_over_polarisations_eV": 4.06, "polarisation_of_plasmon_and_onset": "none, as they are those of the mean ε", "lowest_plasmon_eV": 15.75, "interband_onset_eV": null, "reflectance_percent": {"450 nm": 62, "550 nm": 67, "633 nm": 69, "650 nm": 69}, "permittivity_at_633_nm": {"ε1": -14, "ε2": 28}, "interband_ε2": {"0.5 eV": 35, "0.75 eV": 57, "1 eV": 49, "1.25 eV": 48, "1.5 eV": 46, "2 eV": 26, "3 eV": 10, "5 eV": 6.7}, "plasmonic_quality_−ε1/ε2_at_633_nm": 0.49, "colour_CIELAB": {"L*": 86, "a*": 0, "b*": 4, "C*": 4}, "sunlight_absorbed_by_an_opaque_piece_percent": 34, "daylight_through_a_10_nm_film_percent": 18, "width_of_hyperbolic_range_eV": 0.0, "absorption_of_a_small_sphere_in_water_um2_per_um3": {"400 to 700 nm": 15, "700 to 1350 nm": 3.0}, "mean_interband_ε2_from_800_to_2500_nm": 49}, "ground_state": {"method": "r²SCAN", "program": "dft", "energy_above_hull_meV_per_atom": 85, "magnetic_order": "ferromagnetic"}, "notes_on_the_results": {"notes": ["The free electrons' plasma energy is 4.34 eV (4.5 across c and 4.1 along c). The mean ε₁ first rises through zero at 0.55 eV, but with an ε₂ of 49 that is too damped to count as a plasmon. The lowest zero that is sharp, or has little loss, is the plasmon at 15.75 eV.", "Up to 8 eV, the mean ε₂ of the transitions between bands has a local peak of 57 at 0.8 eV. It is already over 1 at 0.3 eV, the lowest energy that is looked at, so no onset is given. A clear window, in which it stays under 1 just above the plasmon, is looked for only where the plasmon lies under 5 eV.", "The absorption of a small sphere of it in water has no strong, clear peak between 0.5 and 5 eV, but rises to 67 μm² per μm³ by 5 eV. The sphere's plasmon needs ε₁ near −3.5 and a small ε₂.", "From 6.10 eV to 6.77 eV, ε₁ is negative for one polarisation and positive for another, and that is the widest of several such stretches. But to count as hyperbolic it has to be larger in size than ε₂ in both, and no such range is 0.05 eV wide. Within that stretch it comes nearest at 6.32 eV, where ε is −0.93 + 5.4i across c and 0.38 + 5.2i along c."]}, "run_times": {"this_property": ["r²SCAN single point with independent-particle optics (4 atoms, 4,056 k-points, 2,028-point k-mesh for the optics, 68 bands, k·p interpolation between the k-points, spin-polarised): 1.7 min on 4 vCPUs (AMD EPYC)."]}}